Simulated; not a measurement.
{"formula": "Mn3Ti3Se8", "space_group": "R-3m", "property": "magnetic ground state among collinear orders", "method": {"name": "r²SCAN", "program": "dft", "known_error": "On metals of V to Ni other than oxides and halides in our tests, it told rightly whether a magnet has a net moment or is an antiferromagnet in 82 of 96, made strong magnets' net moments 14% too large on average, and gave moments to 13 of 22 that have no magnetic order. Its competing phases and elements may have used any of our builds. Put on one zero, their energies agreed within 0.13 meV per atom in nine of ten, but about one magnetic run in fifty ended in another state."}, "notes": ["The moments are spins alone, and a site's is that within a sphere whose radius is about 0.4 of its atom's shortest bond.", "A label such as Mn1 counts that element's sites, in the structure's order.", "Plain r²SCAN's moments in the antiferromagnetic metals that we tested were about right where the measured ones are large, but 1 to 2 μB too high where those are about 2 μB or less. Plain r²SCAN also gives moments, small or large, to many metals that have no magnetic order.", "Without a U, r²SCAN can turn an insulating sulfide or selenide with moments into a metal, as r²SCAN did GaV₄S₈ in our tests, though most such metals had no gap in HSE06 either."], "caution": "Some of these results are doubtful; see the notes after them.", "structure": {"cell": {"a": 7.586, "c": 19.047}, "sites": [["Mn", "3a", 0, 0, 0], ["Mn", "6c", 0, 0, 0.3759], ["Ti", "9d", 0.5, 0, 0.5], ["Se", "6c", 0, 0, 0.243], ["Se", "18h", 0.1567, 0.8433, 0.0884]], "relaxed_in": "r²SCAN", "starting_structure": "a calculated one from the Alexandria database"}, "values": {"magnetic_order": "antiferromagnetic", "kind_of_order_is_decided_in_this_method": false, "net_moment_μB_per_formula_unit": 0.0, "site_moments_μB": {"Mn1": [4.27, -4.27], "Mn2": [4.21, -4.21, 4.17, -4.17], "Ti": [0.69, -0.69], "Se1": [0.03, -0.03]}, "list_of_orders": [{"order": "the ground state's order (spins opposed in none of the Ti–Ti pairs at 3.79 Å, half of the Mn1–Ti pairs at 3.87 Å and half of the Mn1–Mn2 pairs at 4.45 Å)", "energy_meV_per_magnetic_atom": -5.0}, {"order": "spins opposed in none of the Ti–Ti pairs at 3.79 Å, all of the Mn1–Ti pairs at 3.87 Å and all of the Mn1–Mn2 pairs at 4.45 Å", "energy_meV_per_magnetic_atom": -4.1}, {"order": "spins opposed in none of the Ti–Ti pairs at 3.79 Å, half of the Mn1–Ti pairs at 3.87 Å and all of the Mn1–Mn2 pairs at 4.45 Å", "energy_meV_per_magnetic_atom": -3.0}, {"order": "parallel spins", "energy_meV_per_magnetic_atom": 0}, {"order": "spins opposed in all of the Ti–Ti pairs at 3.79 Å, half of the Mn1–Ti pairs at 3.87 Å and 2/3 of the Mn1–Mn2 pairs at 4.45 Å (0.7 μB on only 2/3 of the Ti)", "energy_meV_per_magnetic_atom": 10.4}, {"order": "Mn opposed to Ti (spins opposed in none of the Ti–Ti pairs at 3.79 Å, all of the Mn1–Ti pairs at 3.87 Å and none of the Mn1–Mn2 pairs at 4.45 Å) (0.4 μB on Ti)", "energy_meV_per_magnetic_atom": 32}]}, "ground_state": {"method": "r²SCAN", "program": "dft", "energy_above_hull_meV_per_atom": 54}, "notes_on_the_results": {"notes": ["By their coarse meshes of k-points, the list's energies can be several meV off.", "The magnetic order is undecided, since the lowest states are too close to rank with confidence. One of them has a net moment of 3.0 μB per formula unit, and the values are for another. Spins are parallel out to 3.79 Å, and opposed in half of the Mn1–Ti pairs at 3.86 Å and in half of the Mn1–Mn2 pairs at 4.45 Å.", "This is the lowest state found from 17 collinear starts. The list's distances and energies, per Mn or Ti atom, are from rougher runs with fewer k-points, on the structure relaxed from parallel spins. With the two compared states relaxed and with the full k-points, this state lies 6.4 meV per Mn or Ti atom below parallel spins. The list leaves out further states, from −2.8 up.", "In its magnetic order, a distortion shifts atoms by up to 0.09 Å, which is averaged out in the structure that is given. Before that averaging, Mn1 has 6 Se (3 at 2.63 and 3 at 2.69 Å)."]}}